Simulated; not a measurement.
{"series": "A free film of Hf0.5Zr0.5O2 with faces that come from the fluorite cube's {100}, 2 layers of cations thick, at its crystal's own lattice, with 2 × (H2O taken up) on each face of the cell", "what_changes": "the phase and its face", "about": "These values are gathered from the members' own records, and the series may have further members that aren't given here. A pair of members is compared in the methods that have both. The methods disagree on it if two put it in opposite orders, each by more than any stated margin, and it's otherwise too close to tell if one is within that margin. Signs are counted likewise. A percentage is null where the mean size is within the margin. Agreement between methods doesn't show that they're right.", "quantities": [{"quantity": "the mean surface energy of its two faces, against free H2O at 0 K, in J/m²", "methods_and_checks": ["Single points, in VASP unless another code is named, on r²SCAN+rVV10 structures that the learned potential PET-MAD searched, at 0 K with static nuclei. One-shot HSE06 is HSE06's energy and levels on r²SCAN+rVV10's orbitals, without self-consistency. r²SCAN+rVV10's adsorption energies of water, with no vibrations, against 10 heats measured on oxides' powders: 39% off on average (our mark is 25%), and 10 are too large in size; the changes between them are 59% off (mark 50%), and 26 of 33 go the right way. This missed our marks. r²SCAN+rVV10's adsorption energies of water and ammonia, with no vibrations, against 6 from thermal desorption off single faces of TiO2 and MgO: 24% off on average (our mark is 25%), and 5 are too large in size; the changes between them are 40% off (mark 50%), and 6 of 6 go the right way. This met our marks. r²SCAN+rVV10's surface energies with water, against 7 measured on powders: 62% off on average (our mark is 25%), and 0 are too large in size; the changes between them are 92% off (mark 50%), and 13 of 17 go the right way. This missed our marks. A search with twice the effort, from another seed, found a lower form, by over 0.02 J/m², in 3 of 34 films with an ending or moved ions that keep their phase. The largest gain was 0.09 J/m², or 8% of their mean surface energy. The records give the forms so found, but a film with no such start may have missed as much."], "members": [{"member": "monoclinic (P2₁/c), (001)", "note": "The bare film that its change counts from is only metastable, 0.45 J/m² over one that has left the phase, in r²SCAN+rVV10.", "r²SCAN+rVV10": -0.057, "r²SCAN": -0.09, "PBEsol": -0.14, "LDA": -0.397, "one-shot HSE06": 0.033, "HSE06": 0.028}, {"member": "polar orthorhombic (Pca2₁), (001)", "note": "A film that we count as having left this phase is 0.13 J/m² lower in r²SCAN+rVV10. Its faces have over 11 μC/cm² of uncancelled charge. Any faces with which it leaves its phase are passed over, so its faces needn't be those that it has at other thicknesses. Its polar shift is only rough, and can be off by up to 40% of the crystal's. It's taken from its middle cations' bonded anions alone, as the film is too thin or too rearranged for their whole cages."}, {"member": "polar orthorhombic (Pca2₁), (010)", "note": "A film that we count as having left this phase is 0.11 J/m² lower in r²SCAN+rVV10. Any faces with which it leaves its phase are passed over, so its faces needn't be those that it has at other thicknesses. The bare film that its change counts from is only metastable, 0.45 J/m² over one that has left the phase, in r²SCAN+rVV10. It's so thin that its middle lacks one of the crystal's sorts of anion, so our marks don't show whether it keeps the crystal's polarisation, and no shift is given.", "r²SCAN+rVV10": -0.094, "r²SCAN": -0.129, "PBEsol": -0.145, "LDA": -0.43, "one-shot HSE06": -0.021, "HSE06": -0.026}, {"member": "polar orthorhombic (Pca2₁), (100)", "note": "Its polar shift is only rough, and can be off by up to 40% of the crystal's. It's taken from its middle cations' bonded anions alone, as the film is too thin or too rearranged for their whole cages.", "r²SCAN+rVV10": -0.082, "r²SCAN": -0.117, "PBEsol": -0.188, "LDA": -0.484, "one-shot HSE06": 0.01, "HSE06": 0.005}, {"member": "tetragonal (P4₂/nmc), (001)", "note": "A film that we count as having left this phase is 0.19 J/m² lower in r²SCAN+rVV10. Any faces with which it leaves its phase are passed over, so its faces needn't be those that it has at other thicknesses.", "r²SCAN+rVV10": -0.008, "r²SCAN": -0.024, "PBEsol": -0.119, "LDA": -0.498, "one-shot HSE06": 0.128, "HSE06": 0.122}, {"member": "tetragonal (P4₂/nmc), (110)", "r²SCAN+rVV10": -0.235, "r²SCAN": -0.259, "PBEsol": -0.294, "LDA": -0.633, "one-shot HSE06": -0.119, "HSE06": -0.123}], "agreement": {"margin": 0.02, "all methods": {"on_each_member's_sign": {"agree": 2, "disagree": 2, "too_close_to_tell": 1}, "on_each_pair's_order": {"agree": 5, "disagree": 3, "too_close_to_tell": 2}}, "r²SCAN against r²SCAN+rVV10": {"on_each_member's_sign": {"agree": 4, "disagree": 0, "too_close_to_tell": 1}, "on_each_pair's_order": {"agree": 9, "disagree": 0, "too_close_to_tell": 1}, "mean_difference": -0.0286, "mean_absolute_difference_as_percent_of_the_mean_size": 30.0, "mean_absolute_difference_in_changes_between_members_as_percent_of_their_mean_size": 10.0}, "PBEsol against r²SCAN+rVV10": {"on_each_member's_sign": {"agree": 4, "disagree": 0, "too_close_to_tell": 1}, "on_each_pair's_order": {"agree": 8, "disagree": 0, "too_close_to_tell": 2}, "mean_difference": -0.082, "mean_absolute_difference_as_percent_of_the_mean_size": 86.1, "mean_absolute_difference_in_changes_between_members_as_percent_of_their_mean_size": 34.0}, "LDA against r²SCAN+rVV10": {"on_each_member's_sign": {"agree": 4, "disagree": 0, "too_close_to_tell": 1}, "on_each_pair's_order": {"agree": 6, "disagree": 2, "too_close_to_tell": 2}, "mean_difference": -0.393, "mean_absolute_difference_as_percent_of_the_mean_size": 413.0, "mean_absolute_difference_in_changes_between_members_as_percent_of_their_mean_size": 75.4}, "one-shot HSE06 against r²SCAN+rVV10": {"on_each_member's_sign": {"agree": 2, "disagree": 1, "too_close_to_tell": 2}, "on_each_pair's_order": {"agree": 9, "disagree": 0, "too_close_to_tell": 1}, "mean_difference": 0.101, "mean_absolute_difference_as_percent_of_the_mean_size": 106.5, "mean_absolute_difference_in_changes_between_members_as_percent_of_their_mean_size": 31.0}, "HSE06 against r²SCAN+rVV10": {"on_each_member's_sign": {"agree": 2, "disagree": 1, "too_close_to_tell": 2}, "on_each_pair's_order": {"agree": 9, "disagree": 0, "too_close_to_tell": 1}, "mean_difference": 0.0964, "mean_absolute_difference_as_percent_of_the_mean_size": 101.3, "mean_absolute_difference_in_changes_between_members_as_percent_of_their_mean_size": 30.8}}}, {"quantity": "the film's energy over the compound's usual crystal, against free H2O at 0 K, in meV per cation", "methods_and_checks": ["Single points, in VASP unless another code is named, on r²SCAN+rVV10 structures that the learned potential PET-MAD searched, at 0 K with static nuclei. One-shot HSE06 is HSE06's energy and levels on r²SCAN+rVV10's orbitals, without self-consistency. r²SCAN+rVV10's adsorption energies of water, with no vibrations, against 10 heats measured on oxides' powders: 39% off on average (our mark is 25%), and 10 are too large in size; the changes between them are 59% off (mark 50%), and 26 of 33 go the right way. This missed our marks. r²SCAN+rVV10's adsorption energies of water and ammonia, with no vibrations, against 6 from thermal desorption off single faces of TiO2 and MgO: 24% off on average (our mark is 25%), and 5 are too large in size; the changes between them are 40% off (mark 50%), and 6 of 6 go the right way. This met our marks. r²SCAN+rVV10's surface energies with water, against 7 measured on powders: 62% off on average (our mark is 25%), and 0 are too large in size; the changes between them are 92% off (mark 50%), and 13 of 17 go the right way. This missed our marks. A search with twice the effort, from another seed, found a lower form, by over 0.02 J/m², in 3 of 34 films with an ending or moved ions that keep their phase. The largest gain was 0.09 J/m², or 8% of their mean surface energy. The records give the forms so found, but a film with no such start may have missed as much."], "members": [{"member": "monoclinic (P2₁/c), (001)", "note": "The bare film that its change counts from is only metastable, 0.45 J/m² over one that has left the phase, in r²SCAN+rVV10.", "r²SCAN+rVV10": -46.5, "r²SCAN": -74.2, "PBEsol": -115.7, "LDA": -329.6, "one-shot HSE06": 27.4, "HSE06": 23.0}, {"member": "polar orthorhombic (Pca2₁), (001)", "note": "A film that we count as having left this phase is 0.13 J/m² lower in r²SCAN+rVV10. Its faces have over 11 μC/cm² of uncancelled charge. Any faces with which it leaves its phase are passed over, so its faces needn't be those that it has at other thicknesses. Its polar shift is only rough, and can be off by up to 40% of the crystal's. It's taken from its middle cations' bonded anions alone, as the film is too thin or too rearranged for their whole cages.", "r²SCAN+rVV10": -18.4, "r²SCAN": -24.4, "PBEsol": -59.5, "LDA": -344.9, "one-shot HSE06": 101.7, "HSE06": 97.5}, {"member": "polar orthorhombic (Pca2₁), (010)", "note": "A film that we count as having left this phase is 0.11 J/m² lower in r²SCAN+rVV10. Any faces with which it leaves its phase are passed over, so its faces needn't be those that it has at other thicknesses. The bare film that its change counts from is only metastable, 0.45 J/m² over one that has left the phase, in r²SCAN+rVV10. It's so thin that its middle lacks one of the crystal's sorts of anion, so our marks don't show whether it keeps the crystal's polarisation, and no shift is given.", "r²SCAN+rVV10": -39.5, "r²SCAN": -52.6, "PBEsol": -64.8, "LDA": -312.9, "one-shot HSE06": 48.4, "HSE06": 44.7}, {"member": "polar orthorhombic (Pca2₁), (100)", "note": "Its polar shift is only rough, and can be off by up to 40% of the crystal's. It's taken from its middle cations' bonded anions alone, as the film is too thin or too rearranged for their whole cages.", "r²SCAN+rVV10": -26.3, "r²SCAN": -38.2, "PBEsol": -94.3, "LDA": -341.6, "one-shot HSE06": 74.2, "HSE06": 70.3}, {"member": "tetragonal (P4₂/nmc), (001)", "note": "A film that we count as having left this phase is 0.19 J/m² lower in r²SCAN+rVV10. Any faces with which it leaves its phase are passed over, so its faces needn't be those that it has at other thicknesses.", "r²SCAN+rVV10": 87.8, "r²SCAN": 94.8, "PBEsol": 11.6, "LDA": -313.6, "one-shot HSE06": 227.6, "HSE06": 222.1}, {"member": "tetragonal (P4₂/nmc), (110)", "r²SCAN+rVV10": -97.4, "r²SCAN": -98.3, "PBEsol": -134.4, "LDA": -433.7, "one-shot HSE06": 28.6, "HSE06": 24.2}], "agreement": {"margin": 3.0, "all methods": {"on_each_member's_sign": {"agree": 0, "disagree": 6}, "on_each_pair's_order": {"agree": 8, "disagree": 5, "too_close_to_tell": 2}}, "r²SCAN against r²SCAN+rVV10": {"on_each_member's_sign": {"agree": 6, "disagree": 0}, "on_each_pair's_order": {"agree": 15, "disagree": 0}, "mean_difference": -8.77, "mean_absolute_difference_as_percent_of_the_mean_size": 21.1, "mean_absolute_difference_in_changes_between_members_as_percent_of_their_mean_size": 21.1}, "PBEsol against r²SCAN+rVV10": {"on_each_member's_sign": {"agree": 6, "disagree": 0}, "on_each_pair's_order": {"agree": 14, "disagree": 1}, "mean_difference": -52.8, "mean_absolute_difference_as_percent_of_the_mean_size": 100.3, "mean_absolute_difference_in_changes_between_members_as_percent_of_their_mean_size": 36.9}, "LDA against r²SCAN+rVV10": {"on_each_member's_sign": {"agree": 5, "disagree": 1}, "on_each_pair's_order": {"agree": 9, "disagree": 5, "too_close_to_tell": 1}, "mean_difference": -323.0, "mean_absolute_difference_as_percent_of_the_mean_size": 612.9, "mean_absolute_difference_in_changes_between_members_as_percent_of_their_mean_size": 79.2}, "one-shot HSE06 against r²SCAN+rVV10": {"on_each_member's_sign": {"agree": 1, "disagree": 5}, "on_each_pair's_order": {"agree": 14, "disagree": 0, "too_close_to_tell": 1}, "mean_difference": 108.0, "mean_absolute_difference_as_percent_of_the_mean_size": 205.2, "mean_absolute_difference_in_changes_between_members_as_percent_of_their_mean_size": 45.3}, "HSE06 against r²SCAN+rVV10": {"on_each_member's_sign": {"agree": 1, "disagree": 5}, "on_each_pair's_order": {"agree": 14, "disagree": 0, "too_close_to_tell": 1}, "mean_difference": 104.0, "mean_absolute_difference_as_percent_of_the_mean_size": 196.9, "mean_absolute_difference_in_changes_between_members_as_percent_of_their_mean_size": 44.5}}}, {"quantity": "the film's gap, in eV", "methods_and_checks": ["Single points, in VASP unless another code is named, on r²SCAN+rVV10 structures that the learned potential PET-MAD searched, at 0 K with static nuclei. One-shot HSE06 is HSE06's energy and levels on r²SCAN+rVV10's orbitals, without self-consistency. The crystals' ionisation energies in HSE06, one-shot or self-consistent, against 9 from photoemission on oxides and GaN: 7% off on average (our mark is 10%), and 3 are too large in size; the changes between them are 71% off (mark 50%), and 24 of 27 go the right way. This missed our marks. A search with twice the effort, from another seed, found a lower form, by over 0.02 J/m², in 3 of 34 films with an ending or moved ions that keep their phase. The largest gain was 0.09 J/m², or 8% of their mean surface energy. The records give the forms so found, but a film with no such start may have missed as much. With hydrogen on the faces, the levels depend on which of several nearly tied arrangements is lowest. In 33 of our first 94 watered films with several forms, those within 0.1 eV of each other differed by over 0.5 eV in the vacuum's step, and by up to 1.9 eV, or 30% of an ionisation energy. One-shot gaps are wider than self-consistent ones by 10% in TiO2, 32% in CeO2, and within 5% of them in our other compounds that had both."], "members": [{"member": "monoclinic (P2₁/c), (001)", "note": "The bare film that its change counts from is only metastable, 0.45 J/m² over one that has left the phase, in r²SCAN+rVV10.", "r²SCAN+rVV10": 4.62, "one-shot HSE06": 5.86, "HSE06": 5.77}, {"member": "polar orthorhombic (Pca2₁), (001)", "note": "A film that we count as having left this phase is 0.13 J/m² lower in r²SCAN+rVV10. Its faces have over 11 μC/cm² of uncancelled charge. Any faces with which it leaves its phase are passed over, so its faces needn't be those that it has at other thicknesses. Its polar shift is only rough, and can be off by up to 40% of the crystal's. It's taken from its middle cations' bonded anions alone, as the film is too thin or too rearranged for their whole cages.", "r²SCAN+rVV10": 4.53, "one-shot HSE06": 5.54, "HSE06": 5.43}, {"member": "polar orthorhombic (Pca2₁), (010)", "note": "A film that we count as having left this phase is 0.11 J/m² lower in r²SCAN+rVV10. Any faces with which it leaves its phase are passed over, so its faces needn't be those that it has at other thicknesses. The bare film that its change counts from is only metastable, 0.45 J/m² over one that has left the phase, in r²SCAN+rVV10. It's so thin that its middle lacks one of the crystal's sorts of anion, so our marks don't show whether it keeps the crystal's polarisation, and no shift is given.", "r²SCAN+rVV10": 5.09, "one-shot HSE06": 6.45, "HSE06": 6.32}, {"member": "polar orthorhombic (Pca2₁), (100)", "note": "Its polar shift is only rough, and can be off by up to 40% of the crystal's. It's taken from its middle cations' bonded anions alone, as the film is too thin or too rearranged for their whole cages.", "r²SCAN+rVV10": 4.85, "one-shot HSE06": 6.1, "HSE06": 6.01}, {"member": "tetragonal (P4₂/nmc), (001)", "note": "A film that we count as having left this phase is 0.19 J/m² lower in r²SCAN+rVV10. Any faces with which it leaves its phase are passed over, so its faces needn't be those that it has at other thicknesses.", "r²SCAN+rVV10": 4.31, "one-shot HSE06": 5.4, "HSE06": 5.19}, {"member": "tetragonal (P4₂/nmc), (110)", "r²SCAN+rVV10": 4.84, "one-shot HSE06": 5.85, "HSE06": 5.62}], "agreement": {"margin": 0.05, "all methods": {"on_each_member's_sign": {"agree": 6, "disagree": 0}, "on_each_pair's_order": {"agree": 13, "disagree": 1, "too_close_to_tell": 1}}, "one-shot HSE06 against r²SCAN+rVV10": {"on_each_member's_sign": {"agree": 6, "disagree": 0}, "on_each_pair's_order": {"agree": 13, "disagree": 0, "too_close_to_tell": 2}, "mean_difference": 1.16, "mean_absolute_difference_as_percent_of_the_mean_size": 24.6, "mean_absolute_difference_in_changes_between_members_as_percent_of_their_mean_size": 51.6}, "HSE06 against r²SCAN+rVV10": {"on_each_member's_sign": {"agree": 6, "disagree": 0}, "on_each_pair's_order": {"agree": 13, "disagree": 1, "too_close_to_tell": 1}, "mean_difference": 1.02, "mean_absolute_difference_as_percent_of_the_mean_size": 21.6, "mean_absolute_difference_in_changes_between_members_as_percent_of_their_mean_size": 65.7}}}, {"quantity": "the crystal's ionisation energy through the film's faces, as their mean, in eV", "methods_and_checks": ["Single points, in VASP unless another code is named, on r²SCAN+rVV10 structures that the learned potential PET-MAD searched, at 0 K with static nuclei. One-shot HSE06 is HSE06's energy and levels on r²SCAN+rVV10's orbitals, without self-consistency. The crystals' ionisation energies in HSE06, one-shot or self-consistent, against 9 from photoemission on oxides and GaN: 7% off on average (our mark is 10%), and 3 are too large in size; the changes between them are 71% off (mark 50%), and 24 of 27 go the right way. This missed our marks. A search with twice the effort, from another seed, found a lower form, by over 0.02 J/m², in 3 of 34 films with an ending or moved ions that keep their phase. The largest gain was 0.09 J/m², or 8% of their mean surface energy. The records give the forms so found, but a film with no such start may have missed as much. With hydrogen on the faces, the levels depend on which of several nearly tied arrangements is lowest. In 33 of our first 94 watered films with several forms, those within 0.1 eV of each other differed by over 0.5 eV in the vacuum's step, and by up to 1.9 eV, or 30% of an ionisation energy. One-shot gaps are wider than self-consistent ones by 10% in TiO2, 32% in CeO2, and within 5% of them in our other compounds that had both."], "members": [{"member": "monoclinic (P2₁/c), (001)", "note": "The bare film that its change counts from is only metastable, 0.45 J/m² over one that has left the phase, in r²SCAN+rVV10.", "r²SCAN+rVV10": 6.34, "one-shot HSE06": 7.07, "HSE06": 7.05}, {"member": "polar orthorhombic (Pca2₁), (001)", "note": "A film that we count as having left this phase is 0.13 J/m² lower in r²SCAN+rVV10. Its faces have over 11 μC/cm² of uncancelled charge. Any faces with which it leaves its phase are passed over, so its faces needn't be those that it has at other thicknesses. Its polar shift is only rough, and can be off by up to 40% of the crystal's. It's taken from its middle cations' bonded anions alone, as the film is too thin or too rearranged for their whole cages."}, {"member": "polar orthorhombic (Pca2₁), (010)", "note": "A film that we count as having left this phase is 0.11 J/m² lower in r²SCAN+rVV10. Any faces with which it leaves its phase are passed over, so its faces needn't be those that it has at other thicknesses. The bare film that its change counts from is only metastable, 0.45 J/m² over one that has left the phase, in r²SCAN+rVV10. It's so thin that its middle lacks one of the crystal's sorts of anion, so our marks don't show whether it keeps the crystal's polarisation, and no shift is given.", "r²SCAN+rVV10": 7.01, "one-shot HSE06": 7.76, "HSE06": 7.79}, {"member": "polar orthorhombic (Pca2₁), (100)", "note": "Its polar shift is only rough, and can be off by up to 40% of the crystal's. It's taken from its middle cations' bonded anions alone, as the film is too thin or too rearranged for their whole cages.", "r²SCAN+rVV10": 6.1, "one-shot HSE06": 6.86, "HSE06": 6.84}, {"member": "tetragonal (P4₂/nmc), (001)", "note": "A film that we count as having left this phase is 0.19 J/m² lower in r²SCAN+rVV10. Any faces with which it leaves its phase are passed over, so its faces needn't be those that it has at other thicknesses.", "r²SCAN+rVV10": 5.77, "one-shot HSE06": 6.48, "HSE06": 6.46}, {"member": "tetragonal (P4₂/nmc), (110)", "r²SCAN+rVV10": 5.91, "one-shot HSE06": 6.61, "HSE06": 6.59}], "agreement": {"margin": 0.05, "all methods": {"on_each_member's_sign": {"agree": 5, "disagree": 0}, "on_each_pair's_order": {"agree": 10, "disagree": 0}}, "one-shot HSE06 against r²SCAN+rVV10": {"on_each_member's_sign": {"agree": 5, "disagree": 0}, "on_each_pair's_order": {"agree": 10, "disagree": 0}, "mean_difference": 0.73, "mean_absolute_difference_as_percent_of_the_mean_size": 11.7, "mean_absolute_difference_in_changes_between_members_as_percent_of_their_mean_size": 5.5}, "HSE06 against r²SCAN+rVV10": {"on_each_member's_sign": {"agree": 5, "disagree": 0}, "on_each_pair's_order": {"agree": 10, "disagree": 0}, "mean_difference": 0.72, "mean_absolute_difference_as_percent_of_the_mean_size": 11.6, "mean_absolute_difference_in_changes_between_members_as_percent_of_their_mean_size": 8.6}}}, {"quantity": "the energy of the change from the bare film, against free H2O at 0 K, in eV for each (H2O taken up)", "methods_and_checks": ["Single points, in VASP unless another code is named, on r²SCAN+rVV10 structures that the learned potential PET-MAD searched, at 0 K with static nuclei. One-shot HSE06 is HSE06's energy and levels on r²SCAN+rVV10's orbitals, without self-consistency. r²SCAN+rVV10's adsorption energies of water, with no vibrations, against 10 heats measured on oxides' powders: 39% off on average (our mark is 25%), and 10 are too large in size; the changes between them are 59% off (mark 50%), and 26 of 33 go the right way. This missed our marks. r²SCAN+rVV10's adsorption energies of water and ammonia, with no vibrations, against 6 from thermal desorption off single faces of TiO2 and MgO: 24% off on average (our mark is 25%), and 5 are too large in size; the changes between them are 40% off (mark 50%), and 6 of 6 go the right way. This met our marks. r²SCAN+rVV10's surface energies with water, against 7 measured on powders: 62% off on average (our mark is 25%), and 0 are too large in size; the changes between them are 92% off (mark 50%), and 13 of 17 go the right way. This missed our marks. A search with twice the effort, from another seed, found a lower form, by over 0.02 J/m², in 3 of 34 films with an ending or moved ions that keep their phase. The largest gain was 0.09 J/m², or 8% of their mean surface energy. The records give the forms so found, but a film with no such start may have missed as much."], "members": [{"member": "monoclinic (P2₁/c), (001)", "note": "The bare film that its change counts from is only metastable, 0.45 J/m² over one that has left the phase, in r²SCAN+rVV10.", "r²SCAN+rVV10": -1.808, "r²SCAN": -1.65, "PBEsol": -1.619, "LDA": -2.05, "one-shot HSE06": -1.444, "HSE06": -1.446}, {"member": "polar orthorhombic (Pca2₁), (010)", "note": "A film that we count as having left this phase is 0.11 J/m² lower in r²SCAN+rVV10. Any faces with which it leaves its phase are passed over, so its faces needn't be those that it has at other thicknesses. The bare film that its change counts from is only metastable, 0.45 J/m² over one that has left the phase, in r²SCAN+rVV10. It's so thin that its middle lacks one of the crystal's sorts of anion, so our marks don't show whether it keeps the crystal's polarisation, and no shift is given.", "r²SCAN+rVV10": -1.788, "r²SCAN": -1.629, "PBEsol": -1.512, "LDA": -1.929, "one-shot HSE06": -1.422, "HSE06": -1.422}, {"member": "tetragonal (P4₂/nmc), (001)", "note": "A film that we count as having left this phase is 0.19 J/m² lower in r²SCAN+rVV10. Any faces with which it leaves its phase are passed over, so its faces needn't be those that it has at other thicknesses.", "r²SCAN+rVV10": -1.259, "r²SCAN": -1.073, "PBEsol": -1.119, "LDA": -1.652, "one-shot HSE06": -0.841, "HSE06": -0.847}, {"member": "tetragonal (P4₂/nmc), (110)", "r²SCAN+rVV10": -2.857, "r²SCAN": -2.68, "PBEsol": -2.609, "LDA": -3.141, "one-shot HSE06": -2.497, "HSE06": -2.494}], "agreement": {"margin": 0.03, "all methods": {"on_each_member's_sign": {"agree": 4, "disagree": 0}, "on_each_pair's_order": {"agree": 5, "disagree": 0, "too_close_to_tell": 1}}, "r²SCAN against r²SCAN+rVV10": {"on_each_member's_sign": {"agree": 4, "disagree": 0}, "on_each_pair's_order": {"agree": 5, "disagree": 0, "too_close_to_tell": 1}, "mean_difference": 0.17, "mean_absolute_difference_as_percent_of_the_mean_size": 8.8, "mean_absolute_difference_in_changes_between_members_as_percent_of_their_mean_size": 2.1}, "PBEsol against r²SCAN+rVV10": {"on_each_member's_sign": {"agree": 4, "disagree": 0}, "on_each_pair's_order": {"agree": 5, "disagree": 0, "too_close_to_tell": 1}, "mean_difference": 0.213, "mean_absolute_difference_as_percent_of_the_mean_size": 11.1, "mean_absolute_difference_in_changes_between_members_as_percent_of_their_mean_size": 9.7}, "LDA against r²SCAN+rVV10": {"on_each_member's_sign": {"agree": 4, "disagree": 0}, "on_each_pair's_order": {"agree": 5, "disagree": 0, "too_close_to_tell": 1}, "mean_difference": -0.265, "mean_absolute_difference_as_percent_of_the_mean_size": 13.7, "mean_absolute_difference_in_changes_between_members_as_percent_of_their_mean_size": 16.6}, "one-shot HSE06 against r²SCAN+rVV10": {"on_each_member's_sign": {"agree": 4, "disagree": 0}, "on_each_pair's_order": {"agree": 5, "disagree": 0, "too_close_to_tell": 1}, "mean_difference": 0.377, "mean_absolute_difference_as_percent_of_the_mean_size": 19.6, "mean_absolute_difference_in_changes_between_members_as_percent_of_their_mean_size": 3.7}, "HSE06 against r²SCAN+rVV10": {"on_each_member's_sign": {"agree": 4, "disagree": 0}, "on_each_pair's_order": {"agree": 5, "disagree": 0, "too_close_to_tell": 1}, "mean_difference": 0.376, "mean_absolute_difference_as_percent_of_the_mean_size": 19.5, "mean_absolute_difference_in_changes_between_members_as_percent_of_their_mean_size": 3.2}}}, {"quantity": "the mean surface stress, in N/m", "methods_and_checks": ["Single points, in VASP unless another code is named, on r²SCAN+rVV10 structures that the learned potential PET-MAD searched, at 0 K with static nuclei. One-shot HSE06 is HSE06's energy and levels on r²SCAN+rVV10's orbitals, without self-consistency. It hasn't been checked against measurements. A search with twice the effort, from another seed, found a lower form, by over 0.02 J/m², in 3 of 34 films with an ending or moved ions that keep their phase. The largest gain was 0.09 J/m², or 8% of their mean surface energy. The records give the forms so found, but a film with no such start may have missed as much."], "members": [{"member": "monoclinic (P2₁/c), (001)", "note": "The bare film that its change counts from is only metastable, 0.45 J/m² over one that has left the phase, in r²SCAN+rVV10.", "r²SCAN+rVV10": 0.73}, {"member": "polar orthorhombic (Pca2₁), (001)", "note": "A film that we count as having left this phase is 0.13 J/m² lower in r²SCAN+rVV10. Its faces have over 11 μC/cm² of uncancelled charge. Any faces with which it leaves its phase are passed over, so its faces needn't be those that it has at other thicknesses. Its polar shift is only rough, and can be off by up to 40% of the crystal's. It's taken from its middle cations' bonded anions alone, as the film is too thin or too rearranged for their whole cages."}, {"member": "polar orthorhombic (Pca2₁), (010)", "note": "A film that we count as having left this phase is 0.11 J/m² lower in r²SCAN+rVV10. Any faces with which it leaves its phase are passed over, so its faces needn't be those that it has at other thicknesses. The bare film that its change counts from is only metastable, 0.45 J/m² over one that has left the phase, in r²SCAN+rVV10. It's so thin that its middle lacks one of the crystal's sorts of anion, so our marks don't show whether it keeps the crystal's polarisation, and no shift is given.", "r²SCAN+rVV10": -1.32}, {"member": "polar orthorhombic (Pca2₁), (100)", "note": "Its polar shift is only rough, and can be off by up to 40% of the crystal's. It's taken from its middle cations' bonded anions alone, as the film is too thin or too rearranged for their whole cages.", "r²SCAN+rVV10": -0.18}, {"member": "tetragonal (P4₂/nmc), (001)", "note": "A film that we count as having left this phase is 0.19 J/m² lower in r²SCAN+rVV10. Any faces with which it leaves its phase are passed over, so its faces needn't be those that it has at other thicknesses.", "r²SCAN+rVV10": -1.46}, {"member": "tetragonal (P4₂/nmc), (110)", "r²SCAN+rVV10": -0.72}]}, {"quantity": "the vacuum's level beside the polarisation's negative face, over that beside its positive one, in eV", "methods_and_checks": ["Single points, in VASP unless another code is named, on r²SCAN+rVV10 structures that the learned potential PET-MAD searched, at 0 K with static nuclei. One-shot HSE06 is HSE06's energy and levels on r²SCAN+rVV10's orbitals, without self-consistency. It hasn't been checked against measurements. A search with twice the effort, from another seed, found a lower form, by over 0.02 J/m², in 3 of 34 films with an ending or moved ions that keep their phase. The largest gain was 0.09 J/m², or 8% of their mean surface energy. The records give the forms so found, but a film with no such start may have missed as much. With hydrogen on the faces, the levels depend on which of several nearly tied arrangements is lowest. In 33 of our first 94 watered films with several forms, those within 0.1 eV of each other differed by over 0.5 eV in the vacuum's step, and by up to 1.9 eV, or 30% of an ionisation energy."], "members": [{"member": "polar orthorhombic (Pca2₁), (001)", "note": "A film that we count as having left this phase is 0.13 J/m² lower in r²SCAN+rVV10. Its faces have over 11 μC/cm² of uncancelled charge. Any faces with which it leaves its phase are passed over, so its faces needn't be those that it has at other thicknesses. Its polar shift is only rough, and can be off by up to 40% of the crystal's. It's taken from its middle cations' bonded anions alone, as the film is too thin or too rearranged for their whole cages.", "r²SCAN+rVV10": 0.33, "r²SCAN": 0.33, "PBEsol": 0.26, "LDA": 0.26}, {"member": "polar orthorhombic (Pca2₁), (100)", "note": "Its polar shift is only rough, and can be off by up to 40% of the crystal's. It's taken from its middle cations' bonded anions alone, as the film is too thin or too rearranged for their whole cages.", "r²SCAN+rVV10": 0.17, "r²SCAN": 0.17, "PBEsol": 0.16, "LDA": 0.15}], "agreement": {"margin": 0.05, "all methods": {"on_each_member's_sign": {"agree": 2, "disagree": 0}, "on_each_pair's_order": {"agree": 1, "disagree": 0}}, "r²SCAN against r²SCAN+rVV10": {"on_each_member's_sign": {"agree": 2, "disagree": 0}, "on_each_pair's_order": {"agree": 1, "disagree": 0}, "mean_difference": 0.0, "mean_absolute_difference_as_percent_of_the_mean_size": 0.0, "mean_absolute_difference_in_changes_between_members_as_percent_of_their_mean_size": 0.0}, "PBEsol against r²SCAN+rVV10": {"on_each_member's_sign": {"agree": 2, "disagree": 0}, "on_each_pair's_order": {"agree": 1, "disagree": 0}, "mean_difference": -0.04, "mean_absolute_difference_as_percent_of_the_mean_size": 16.0, "mean_absolute_difference_in_changes_between_members_as_percent_of_their_mean_size": 37.5}, "LDA against r²SCAN+rVV10": {"on_each_member's_sign": {"agree": 2, "disagree": 0}, "on_each_pair's_order": {"agree": 1, "disagree": 0}, "mean_difference": -0.045, "mean_absolute_difference_as_percent_of_the_mean_size": 18.0, "mean_absolute_difference_in_changes_between_members_as_percent_of_their_mean_size": 31.2}}}, {"quantity": "the polar shift in the film's middle, as a percentage of the crystal's", "methods_and_checks": ["Single points, in VASP unless another code is named, on r²SCAN+rVV10 structures that the learned potential PET-MAD searched, at 0 K with static nuclei. One-shot HSE06 is HSE06's energy and levels on r²SCAN+rVV10's orbitals, without self-consistency. It hasn't been checked against measurements. A search with twice the effort, from another seed, found a lower form, by over 0.02 J/m², in 3 of 34 films with an ending or moved ions that keep their phase. The largest gain was 0.09 J/m², or 8% of their mean surface energy. The records give the forms so found, but a film with no such start may have missed as much. With hydrogen on the faces, the levels depend on which of several nearly tied arrangements is lowest. In 33 of our first 94 watered films with several forms, those within 0.1 eV of each other differed by over 0.5 eV in the vacuum's step, and by up to 1.9 eV, or 30% of an ionisation energy."], "members": [{"member": "polar orthorhombic (Pca2₁), (001)", "note": "A film that we count as having left this phase is 0.13 J/m² lower in r²SCAN+rVV10. Its faces have over 11 μC/cm² of uncancelled charge. Any faces with which it leaves its phase are passed over, so its faces needn't be those that it has at other thicknesses. Its polar shift is only rough, and can be off by up to 40% of the crystal's. It's taken from its middle cations' bonded anions alone, as the film is too thin or too rearranged for their whole cages."}, {"member": "polar orthorhombic (Pca2₁), (010)", "note": "A film that we count as having left this phase is 0.11 J/m² lower in r²SCAN+rVV10. Any faces with which it leaves its phase are passed over, so its faces needn't be those that it has at other thicknesses. The bare film that its change counts from is only metastable, 0.45 J/m² over one that has left the phase, in r²SCAN+rVV10. It's so thin that its middle lacks one of the crystal's sorts of anion, so our marks don't show whether it keeps the crystal's polarisation, and no shift is given."}, {"member": "polar orthorhombic (Pca2₁), (100)", "note": "Its polar shift is only rough, and can be off by up to 40% of the crystal's. It's taken from its middle cations' bonded anions alone, as the film is too thin or too rearranged for their whole cages."}]}]}